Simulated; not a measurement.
{"formula": "V3Rh4Pd", "space_group": "Pmma", "property": "magnetic ground state among collinear orders", "method": {"name": "r²SCAN", "program": "dft", "known_error": "On metals of V to Ni other than oxides and halides in our tests, it told rightly whether a magnet has a net moment or is an antiferromagnet in 82 of 96, made strong magnets' net moments 14% too large on average, and gave moments to 13 of 22 that have no magnetic order. Its competing phases and elements may have used any of our builds. Put on one zero, their energies agreed within 0.13 meV per atom in nine of ten, but about one magnetic run in fifty ended in another state."}, "notes": ["The moments are spins alone, and a site's is that within a sphere whose radius is about 0.4 of its atom's shortest bond.", "A label such as V2 counts that element's sites, in the structure's order.", "Plain r²SCAN's moments in the antiferromagnetic metals that we tested were about right where the measured ones are large, but 1 to 2 μB too high where those are about 2 μB or less. Plain r²SCAN also gives moments, small or large, to many metals that have no magnetic order."], "caution": "Some of these results are doubtful; see the notes after them.", "values": {"magnetic_order": "antiferromagnetic", "kind_of_order_is_decided_in_this_method": true, "net_moment_μB_per_formula_unit": 0.0, "site_moments_μB": {"V2": [1.22, -1.22], "V3": [0.42, -0.42], "Rh2": [0.03, -0.03]}, "list_of_orders": [{"order": "the ground state's order (spins opposed in half of the V2–V3 pairs at 2.73 Å, none of the V2–V2 pairs at 4.54 Å, none of the V3–V3 pairs at 4.58 Å, all of the V2–V2 pairs at 4.61 Å and all of the V3–V3 pairs at 4.61 Å)", "energy_meV_per_magnetic_atom": -77}, {"order": "spins opposed in half of the V2–V3 pairs at 2.73 Å, none of the V2–V2 pairs at 4.54 Å, all of the V3–V3 pairs at 4.58 Å, all of the V2–V2 pairs at 4.61 Å and all of the V3–V3 pairs at 4.61 Å", "energy_meV_per_magnetic_atom": -77}, {"order": "spins opposed in all of the V2–V2 pairs at 4.54 Å and none at 4.61 Å (1.2 μB on only 1/3 of the V)", "energy_meV_per_magnetic_atom": -71}, {"order": "spins opposed in all of the V2–V3 pairs at 2.73 Å, none of the V1–V2 pairs at 3.68 Å, none of the V2–V2 pairs at 4.54 Å, none of the V3–V3 pairs at 4.58 Å, none of the V2–V2 pairs at 4.61 Å and none of the V3–V3 pairs at 4.61 Å", "energy_meV_per_magnetic_atom": 0}]}, "structure": {"cell": {"a": 8.632, "b": 5.482, "c": 4.606}, "sites": [["V", "2a", 0, 0, 0], ["V", "2e", 0.25, 0, 0.3496], ["V", "2f", 0.25, 0.5, 0.339], ["Rh", "4h", 0, 0.2447, 0.5], ["Rh", "4k", 0.25, 0.2515, 0.8495], ["Pd", "2b", 0, 0.5, 0]], "relaxed_in": "r²SCAN", "starting_structure": "a calculated one from the Alexandria database"}, "ground_state": {"method": "r²SCAN", "program": "dft", "energy_above_hull_meV_per_atom": 58}, "notes_on_the_results": {"notes": ["By their coarse meshes of k-points, the list's energies can be several meV off.", "Spins are parallel out to 4.53 Å, and opposed in all of the V2–V2 pairs at 4.61 Å and in all at 5.39 Å. That leaves out the V atoms with smaller moments. The spins form (011) layers 1.1 to 2.5 Å apart, two up and two down.", "This is the lowest state found from 35 collinear starts. The list's distances and energies, per magnetic atom, are from rougher runs with fewer k-points, on the structure relaxed from parallel spins. With the two compared states relaxed and with the full k-points, this state lies 87 meV per magnetic atom below the state that parallel spins led to. Some spins of a parallel start turned over by themselves, so there is no relaxed parallel state to compare with. The list leaves out further states, from −47 up. The atoms that count as magnetic here are 1/3 of the V."]}}